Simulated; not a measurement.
{"material": "amorphous AlSmO₃ on InAs", "family": "amorphous insulators on silicon, germanium and other cubic channels", "design": {"channel": "InAs", "host": "Sm", "guest": "Al", "share": 0.5, "nitrogen": 0}, "what": "band alignment of amorphous AlSmO₃ and InAs(001), as the mean of 10 stacks", "method": "A stack is periodic, with two abrupt interfaces on InAs(001), and has no native oxide, interlayer, hydrogen or fixed charge. Both of the channel's faces end in In. The insulator has just enough extra anions to take the electrons of the faces' cut bonds. The insulator was melted and quenched between the faces by the learned potential PET-MAD, with every mass set to 25 u, under restraints that keep the channel whole, its back bonds free of anions, the anions apart and the film unpolarised. Then r²SCAN relaxed it for up to about eight steps at one k-point, with the channel's inner planes held, and lined up the two sides by the potentials at their atoms. The insulator's edges are medians over 6 cells of the glass alone, which PET-MAD quenched and r²SCAN relaxed. They are from PBE0 with 1/ε∞ of exact exchange, in one snapshot of PET-MAD's zero-point and 300 K vibrations. The channel's edges are HSE06's at r²SCAN's lattice, with the valence edge raised as spin–orbit coupling raises r²SCAN's. The code is our DFT code, but for the channel's lattice and spin–orbit shift and the glass's ε∞, which are VASP's. The optical permittivity is from r²SCAN in VASP.", "check_against_measurements": {"summary": "This method failed its check, against internal photoemission from one group on 12 channels and photoemission from seven groups on silicon. Between channels, a change in the insulator's conduction edge over the channel's valence edge was 0.68 eV off (root mean square), where 0.5 was allowed and predicting no change gives 0.70. A change of insulator was 0.69 eV off for electrons, against 0.64, and 0.87 for holes, against 0.92. Without silica, both were about twice as far off as predicting no change. Against internal photoemission, the conduction edges of insulators other than silica lay 0.5 eV too low on silicon, on average, and 0.5 eV too high on germanium. Barriers for holes were 0.7 eV too high on average, and Al₂O₃'s and HfO₂'s on silicon 0.9 to 2.3 eV too high. Nine of the alloy channels weren't compared, SiGe among them. The channel's gap, which the barrier for electrons subtracts, is unchecked, as are the density, the permittivity and the bonds.", "properties": {}}, "known_limit": "Where our DFT code holds a lanthanide's 4f shell in the core, it uses pslibrary's PAW files with an added f projector. That projector was set by agreement with VASP, so a repeat in VASP isn't wholly independent.", "caveats": ["The potential feels no long-range field, and it sets where the ions near the interface end up, and so the interface's dipole. Melting eight pairs again in r²SCAN moved their mean barriers by up to 0.7 eV, and the standard errors leave that out.", "A stack has a gap if r²SCAN gives it over 0.3 eV at its one k-point. The others are averaged in, and the mean is unsound if they are the majority.", "The learned potential treated Sm as Y. DFT has Sm with its 4f shell in the core, so the edges leave out any 4f levels.", "By our own rule, a cell is partly crystallised if its cations' strongest Bragg peak is over half a perfect crystal's. Glassy ones have 0.15 to 0.4 of it, and some lie between.", "The hybrid's gaps of these glasses can miss those of real films by about 2 eV either way. Silica's is 9.9 eV against a measured 8.9 (Afanas'ev and Stesmans, 2000)."], "against_photoemission": "This very pair wasn't compared. In the check's Al₂O₃ on InAs, the insulator's conduction edge over the channel's valence edge is 0.26 eV above one group's measured value, and the barrier for holes is 0.80 eV above what follows from that group's gap of the insulator. This design may miss by another amount.", "percent_of_stacks_with_a_gap": 100.0, "channel_gap_ev": 0.236, "values": {"electron_barrier_ev": 3.504, "hole_barrier_ev": 2.487, "insulator_gap_ev": 6.228, "density_g_cm3": 5.323, "optical_permittivity": 3.332}, "standard_errors_of_sampling": {"electron_barrier_ev": 0.102, "hole_barrier_ev": 0.097, "insulator_gap_ev": 0.105, "density_g_cm3": 0.064, "optical_permittivity": 0.025}, "standard_deviation_between_stacks_ev": 0.24, "with_the_glass_edges_from": {"r2scan": {"electron_barrier_ev": 2.785, "hole_barrier_ev": 1.205}, "hse06": {"electron_barrier_ev": 3.07, "hole_barrier_ev": 1.933}, "dielectric_dependent_pbe0_at_rest": {"electron_barrier_ev": 3.572, "hole_barrier_ev": 2.655}}, "partly_crystallised_but_counted_with_the_rest": {"stacks": "0 of 10", "cells_of_the_glass": "0 of 6"}, "definitions": "The barrier for holes is the channel's valence edge less the insulator's, and that for electrons is the insulator's conduction edge less the channel's. By our own rule, the glass's valence edge passes over one filled level for every 20 anions, which in oxides usually puts it 0.2 to 0.7 eV under the highest, and with nitrogen can put it further. Its conduction edge passes over up to as many empty levels that are spread over fewer than ten atoms.", "run_times": ["r²SCAN and HSE06 on the channel's crystal in our DFT code (8 atoms): 52 s on 16 vCPUs (AMD EPYC).", "melt, quench and vibrations of the glass with PET-MAD, 6 runs (105 atoms): 2,243 to 2,611 s each on 4 vCPUs (AMD EPYC).", "r²SCAN relaxation of the glass in our DFT code, 6 runs (105 atoms): 200 to 678 s each on 16 vCPUs (AMD EPYC, Intel Xeon).", "levels of the glass in our DFT code, once with HSE06 and twice with dielectric-dependent PBE0, 6 runs (105 atoms): 163 to 250 s each on 16 vCPUs (AMD EPYC).", "melt and quench of the insulator on the channel with PET-MAD, 10 runs (260 atoms): 699 to 1,397 s each on 16 vCPUs (AMD EPYC, Intel Xeon).", "r²SCAN relaxation of the stack in our DFT code, 10 runs (260 atoms): 432 to 1,750 s each on 16 vCPUs (AMD EPYC, Intel Xeon)."]}